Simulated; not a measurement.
{"formula": "Ba2CoTiO6", "space_group": "C2/m", "property": "Bader charges", "method": {"name": "r²SCAN+U (U = 2.3 eV on Co and 1.4 eV on Ti), with Bader's analysis of the density", "program": "our DFT code", "known_error": "In our tests on over 100 crystals, our DFT code's and VASP's mean charges of an element differed by 0.01 e in the median, and by about 0.3 e at most, in perchlorates, where our DFT code's match a calculation with all the electrons."}, "notes": ["Sites are numbered by element in the order of the structure's list, and are given only where an element's atoms differ by 0.05 e or more.", "A Bader charge is not an oxidation state: in a salt it's usually smaller, and in an alloy it also counts how the atoms share the space.", "Our own script averages the atoms' charges, and gives any maximum of the density on a bond between two like atoms of a non-metal or metalloid to those atoms.", "The remaining notes are on the crystal's structure and ground state.", "In our tests on oxides, the gap in r²SCAN with a U missed measured ones by 0.5 eV on average, and was about as often too wide as too narrow.", "r²SCAN+U can choose the wrong magnetic order, or give one to a crystal that really has none.", "With a U, an order of the d orbitals can distort a crystal far more than it really does."], "values": {"mean_charges_e": {"Ba": 1.61, "Co": 1.75, "Ti": 2.3, "O": -1.21}, "charges_of_unlike_sites_e": {"Co1": 1.77, "Co2": 1.73, "O1": -1.26, "O2": -1.16, "O3": -1.27, "O4": -1.15}, "mean_basin_volumes_Å3": {"Ba": 21.8, "Co": 7.0, "Ti": 6.8, "O": 12.7}}, "structure": {"cell": {"a": 9.868, "b": 5.779, "c": 9.997, "beta": 110.73}, "sites": [["Ba", "4i", 0.1274, 0, 0.388], ["Ba", "4i", 0.2883, 0, 0.8565], ["Co", "2a", 0, 0, 0], ["Co", "2d", 0, 0.5, 0.5], ["Ti", "4i", 0.4051, 0, 0.2187], ["O", "4i", 0.1973, 0, 0.1265], ["O", "4i", 0.3956, 0, 0.6243], ["O", "8j", 0.0517, 0.2566, 0.8782], ["O", "8j", 0.1168, 0.2795, 0.6207]], "relaxed_in": "r²SCAN+U (U = 2.3 eV on Co and 1.4 eV on Ti)", "starting_structure": "a calculated one from the Alexandria database"}, "ground_state": {"method": "r²SCAN+U", "program": "our DFT code", "energy_above_hull_meV_per_atom": 38, "magnetic_order": "antiferromagnetic", "kind_of_order_is_decided_in_this_method": false}, "notes_on_the_results": {"notes": ["The remaining notes are on the crystal's structure and ground state.", "The crystal's relaxation began in space group R-3m with 20 atoms in the primitive cell, and didn't keep that symmetry."]}, "run_times": {"this_property": ["Our DFT code, r²SCAN+U single point with Bader charges (40 atoms, 80 k-points, spin-polarised): 2.9 min on 16 vCPUs (AMD EPYC)."]}}